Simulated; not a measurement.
{"formula": "In2HfBr6", "space_group": "R-3", "property": "effective masses", "method": {"name": "r²SCAN+rVV10 without spin–orbit coupling or phonons, as the bare bands' conductivity masses, averaged over each edge's carriers at 300 K", "program": "The DFT code and BoltzTraP2 26.3.1", "known_error": "In our tests against HSE06 with spin–orbit coupling, r²SCAN's mean masses were 8% off for the electrons of 12 semiconductors and 13% off for the holes of nine, which were mostly too light."}, "notes": ["A carrier's mass is the harmonic mean over directions.", "The distance to the next band is the least at one k-point, among the states within 0.1 eV of the edge.", "Spin–orbit coupling on its heavy atoms can change the masses markedly.", "Coordinates of k are in the reciprocal axes of the conventional cell.", "The remaining notes are on the crystal's structure and ground state.", "The gap of a halide in r²SCAN+rVV10 is typically 25 to 35% too narrow, by our tests."], "caution": "The crystal's structure or ground state is in some doubt; see the notes after the results.", "values": {"electron_mass_mₑ": 2.2, "electron_masses_by_direction_mₑ": {"in the ab plane": 2.2, "along c": 2.2}, "electron_density_of_states_mass_mₑ": 2.8, "effective_density_of_conduction_states_at_300_K_per_cm3": 1.2e+20, "conduction_bottom_at": "Γ", "distance_to_the_next_conduction_band_eV": 0.02, "hole_mass_mₑ": 1.2, "hole_masses_by_direction_mₑ": {"in the ab plane": 1.1, "along c": 1.4}, "hole_density_of_states_mass_mₑ": 3.2, "effective_density_of_valence_states_at_300_K_per_cm3": 1.4e+20, "valence_top_at": "zone-boundary point k = (0, 0.5, 1)", "distance_to_the_next_valence_band_eV": 0.22}, "structure": {"cell": {"a": 7.45, "c": 17.711}, "sites": [["In", "6c", 0, 0, 0.2705], ["Hf", "3a", 0, 0, 0], ["Br", "18f", 0.1044, 0.3254, 0.0837]], "relaxed_in": "r²SCAN+rVV10", "starting_structure": "a calculated one, made by putting other elements into a structure from the Materials Project or the Crystallography Open Database and relaxing it with the learned potential PET-OMat"}, "ground_state": {"method": "r²SCAN+rVV10", "program": "dft", "energy_above_hull_meV_per_atom": 5, "magnetic_order": "none"}, "notes_on_the_results": {"notes": ["The remaining notes are on the crystal's structure and ground state.", "The crystal's relaxation moved far from the starting structure.", "The crystal lies 5 meV per atom above another structure of this formula, one from OQMD in space group P2_1/c."]}, "run_times": {"this_property": ["r²SCAN+rVV10 single point with band energies, 2 runs (9 atoms, 50 k-points): 18 s (bands at 40 k-points) and 24 s (bands at 28 k-points) on 4 vCPUs (Intel Xeon).", "r²SCAN+rVV10 single point with band energies, 4 runs (9 atoms, 50 k-points): from 12 s (bands at 291 k-points) to 15 s (bands at 320 k-points) on 16 vCPUs, summing to 52 s.", "BoltzTraP2, band interpolation and Boltzmann transport (9 atoms, 5 bands, 588 irreducible k-points): 21 s on 4 vCPUs (AMD EPYC).", "Together these used 18 vCPU-minutes."]}}